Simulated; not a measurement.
{"film": "amorphous InGaZnO₄ of low density (5.24 g/cm³)", "defect": "an oxygen vacancy", "method": "Plane-wave PAW DFT in VASP 6.6.1, with the potentials In_d, Ga_d_GW, Zn, O and H, at 450 eV, in a periodic amorphous cell of about 72 metal atoms, made self-consistent at the one k-point (¼, ¼, ¼). Each run begins with a rough one in PBEsol, which in a charged cell gives a BRMIX warning, as it starts from neutral atoms. Every run is a single point at a structure that r²SCAN relaxed in our DFT code, in a cell that a learned potential had quenched. A defect's structure is a minimum from a search about one site. It needn't be the lowest there, nor its charge the stable one. The cell has one defect for about 100 O, and a uniform background cancels any charge. Its O are matched to the perfect film's by the least movement, which also names any vacant site, and a distance from the defect is from the nearest of that site and its H. The O K edge is the absorption of X-rays by one O's 1s electron, in the dipole approximation, as the mean of three polarisations. The cell is made self-consistent, without spin, with a whole 1s electron or half of one taken from that O and from the cell, in the meta-GGA r²SCAN or LAK. With that density held, the empty levels are found at four special k-points. A line's energy is its level, plus the cost in total energy of the whole hole in the same functional, plus one constant for each method, which puts crystalline ZnO's highest peak at 537.6 eV, the median of seven published spectra, which span 1.1 eV. Lines are Gaussians, 1 eV wide at half height, and there are no vibrations or excitations of a second electron. Everything is for 528 to 548 eV. The edge is where the cross-section first reaches 0.25 Mb, the mean energy is weighted by it, and a peak is a maximum that stands out by 3% of the highest. An initial-state shift is the depth of r²SCAN's 1s level with no hole, less the mean in the perfect cell. For that, the levels of the half of the atoms that lie furthest from the defect are aligned with the perfect cell's. The O is the hydroxyl's, or at a vacancy the one within 4 Å whose level the vacancy changes most, up or down. It's compared with the O at the same site of the perfect film. A film's spectrum would be the mean over all its O. The initial-state shifts aren't corrected for the charged defect's periodic images or background. In, Ga and Zn count as bonded to O within 2.65, 2.35 and 2.5 Å, and to H within 2.45, 2.2 and 2.25, and H to O within 1.3.", "film's_making": "The film is modelled by 8 cubic, periodic and stoichiometric cells of 168 atoms, with no surface and no hydrogen of their own. A learned potential cooled each from a melt, at 10 K/ps from 1,900 to 700 K, in a swollen box that it then released, which left it less dense, with wider voids. r²SCAN relaxed the cells to zero pressure, though a cube keeps a shear stress of about 1 GPa, and aged them: it put a vacancy (neutral, and +2) or a proton at each O, or a hydride beside each metal atom, relaxed, undid that and relaxed again, and kept any form that was over 0.04 eV lower with no O–O or metal–metal bond. A wider search can still find lower ones. A sputtered or ALD film isn't made so, and its structure may differ.", "known_errors": "At three sites in r²SCAN with a whole hole, a 3×3×3 mesh in place of the four k-points changed the cross-section by 1% on average, and moved the edge and peaks by at most 0.1 eV, though a faint peak can come or go. No larger cell was tried, and no second code has repeated a spectrum.", "lab_check": "Six measured peaks of crystalline β-Ga₂O₃, In₂O₃ and Mg(OH)₂ were compared with our nearest ones. On the scale that we had fixed beforehand, from the highest peaks of ZnO and MgO, r²SCAN's with a whole hole were 1.0 eV off on average, or 30% of the peaks' spacing, which misses our bar of 15%. That matched different peaks of MgO, so after seeing the spectra we set the scale here on ZnO alone. On it the miss is 0.5 eV (15%) with a whole hole in either functional, which is no fresh test. Half a hole does as well on the oxides, but gives no separate first peak in the hydroxide. The heights weren't checked, and we found no measured spectrum of a film like these or of a defect.", "series": "O K edges: oxygen vacancies in amorphous InGaZnO₄ of low density (5.24 g/cm³)", "cell": {"name": "cell 1, site 128, from a later search", "atoms_with_no_defect": "In24 Ga24 Zn24 O96", "side_Å": 13.43, "film's_density_g/cm³": 5.24}, "charge": "+2", "metals_about_the_vacant_site_in_the_perfect_film": "InGa2", "atoms_within_4_Å_of_the_defect_or_described_below,_by_their_numbers_in_this_cell,_xyz_in_Å": "the vacant site: 0.00 0.00 0.00; O 128: -1.63 0.38 -0.09; Ga 30: -0.57 1.82 0.42; O 81: 1.22 1.90 -0.03; In 16: -1.41 -0.05 -2.15; O 152: 1.39 -2.22 0.66; Zn 55: 1.29 -2.14 -1.19; O 138: 0.26 -1.28 -2.45; Ga 46: 1.29 -1.27 2.18; O 107: 0.03 1.56 -2.43; O 126: -0.32 -0.80 2.86; O 124: -0.69 2.15 2.21; Ga 26: -3.08 -0.51 0.72; Ga 31: 1.91 1.79 -1.87; O 98: 2.60 -0.04 2.23; Zn 64: 2.90 1.53 1.03; O 79: -1.25 3.47 -0.20; O 151: -2.97 -2.34 0.51; In 21: -1.59 0.77 3.46; O 94: 3.58 1.41 -1.03", "about_this_form": ["The film doesn't go back once this defect is undone, so its changes include a lasting rearrangement."], "O": "atom 81", "is": "the most changed O within 4 Å", "neighbours_(and_how_many_O_each_metal_has)": "Ga at 1.84 Å (4 O), Ga at 1.97 Å (5 O), Zn at 2.03 Å (5 O), In at 2.64 Å (5 O)", "from_the_defect_Å": 2.25, "in_the_perfect_film": "Ga at 1.93 Å (5 O), Ga at 1.97 Å (4 O), Zn at 2.05 Å (5 O), In at 2.19 Å (5 O)", "moved_from_there_Å": 0.5, "initial-state_shift_in_r²SCAN_eV": -0.16, "of_which_the_change_from_the_perfect_film_eV": 0.34, "absorption_in_the_perfect_film": {"cross-section_in_Mb_at_every_0.5_eV_from_528_eV": {"r²SCAN, whole hole": "0.00 0.00 0.00 0.00 0.00 0.01 0.03 0.07 0.16 0.27 0.48 0.82 1.01 0.87 0.65 0.54 0.52 0.51 0.53 0.65 0.77 0.93 1.13 1.42 1.50 1.21 0.84 0.59 0.43 0.37 0.35 0.33 0.33 0.34 0.30 0.27 0.26 0.25 0.24 0.24 0.26", "r²SCAN, half a hole": "0.00 0.00 0.00 0.00 0.01 0.03 0.06 0.11 0.17 0.27 0.49 0.81 0.90 0.79 0.67 0.61 0.55 0.48 0.50 0.60 0.70 0.75 0.95 1.47 1.91 1.80 1.38 0.96 0.70 0.59 0.51 0.46 0.47 0.43 0.37 0.35 0.32 0.30 0.28 0.30 0.32", "LAK, whole hole": "0.00 0.00 0.00 0.00 0.00 0.01 0.04 0.09 0.17 0.29 0.50 0.82 0.95 0.78 0.60 0.52 0.50 0.47 0.51 0.63 0.75 0.90 1.11 1.37 1.41 1.14 0.81 0.57 0.42 0.37 0.35 0.34 0.35 0.35 0.30 0.27 0.26 0.24 0.23 0.25 0.27"}, "peaks_in_eV_(and_Mb)": {"r²SCAN, whole hole": "534.0 (1.01), 539.8 (1.52)", "r²SCAN, half a hole": "533.9 (0.91), 540.1 (1.93)", "LAK, whole hole": "533.9 (0.95), 539.8 (1.44)"}, "edge_eV": {"r²SCAN, whole hole": 532.43, "r²SCAN, half a hole": 532.44, "LAK, whole hole": 532.37}, "mean_energy_eV": {"r²SCAN, whole hole": 538.9, "r²SCAN, half a hole": 539.37, "LAK, whole hole": 538.92}}, "absorption_with_the_defect": {"cross-section_in_Mb_at_every_0.5_eV_from_528_eV": {"r²SCAN, whole hole": "0.00 0.00 0.00 0.00 0.00 0.01 0.03 0.08 0.18 0.34 0.59 0.96 1.18 1.09 0.84 0.66 0.62 0.64 0.65 0.65 0.69 0.73 0.74 0.78 0.81 0.78 0.69 0.55 0.46 0.41 0.41 0.42 0.40 0.38 0.36 0.35 0.34 0.32 0.31 0.31 0.33", "r²SCAN, half a hole": "0.00 0.00 0.00 0.00 0.01 0.03 0.06 0.12 0.19 0.30 0.53 0.84 1.04 1.03 0.91 0.80 0.77 0.77 0.76 0.76 0.80 0.77 0.74 0.84 1.00 1.06 0.96 0.78 0.64 0.58 0.57 0.54 0.50 0.46 0.44 0.42 0.40 0.37 0.36 0.38 0.41", "LAK, whole hole": "0.00 0.00 0.00 0.00 0.00 0.01 0.04 0.10 0.21 0.39 0.68 1.00 1.15 1.03 0.76 0.61 0.60 0.61 0.63 0.62 0.67 0.69 0.70 0.75 0.78 0.75 0.65 0.52 0.44 0.40 0.41 0.42 0.42 0.39 0.36 0.34 0.33 0.31 0.30 0.31 0.34"}, "peaks_in_eV_(and_Mb)": {"r²SCAN, whole hole": "534.1 (1.19), 539.9 (0.81)", "r²SCAN, half a hole": "534.2 (1.06), 538.1 (0.80), 540.4 (1.07)", "LAK, whole hole": "534.0 (1.15), 539.9 (0.78)"}, "edge_eV": {"r²SCAN, whole hole": 532.25, "r²SCAN, half a hole": 532.31, "LAK, whole hole": 532.13}, "mean_energy_eV": {"r²SCAN, whole hole": 538.74, "r²SCAN, half a hole": 539.11, "LAK, whole hole": 538.69}}, "change_from_the_perfect_film_eV": {"edge": {"r²SCAN, whole hole": -0.18, "r²SCAN, half a hole": -0.14, "LAK, whole hole": -0.24}, "mean energy": {"r²SCAN, whole hole": -0.16, "r²SCAN, half a hole": -0.26, "LAK, whole hole": -0.22}}, "run_times": ["r²SCAN ground state, with core levels and field gradients, in VASP, 2 runs (167 to 168 atoms): 862 to 1,159 s each on 16 vCPUs (AMD EPYC, Intel Xeon).", "r²SCAN single point with a core hole, and its absorption at that density, in VASP, 2 runs (167 to 168 atoms): 1,794 to 2,530 s each on 16 vCPUs (AMD EPYC).", "r²SCAN single point with half a core hole, and its absorption at that density, in VASP, 2 runs (167 to 168 atoms): 1,852 to 2,368 s each on 16 vCPUs (AMD EPYC, Intel Xeon).", "LAK single point with a core hole, and its absorption at that density, in VASP, 2 runs (167 to 168 atoms): 1,984 to 2,876 s each on 16 vCPUs (AMD EPYC).", "LAK ground state, with core levels and field gradients, in VASP, 2 runs (167 to 168 atoms): 785 to 1,158 s each on 16 vCPUs (AMD EPYC)."]}